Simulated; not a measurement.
{"formula": "PbZr3O8", "space_group": "I-42m", "property": "second-order optical susceptibility", "method": {"name": "r²SCAN perturbation theory to third order, for the electrons at low frequency with the ions held", "program": "The DFT code, with our own scripts for the figures over directions", "known_error": "In our tests on 17 crystals with gaps over 1.5 eV in r²SCAN, a main entry was typically 15% from the one measured with infrared light and at worst 3 times it, in NaNO₂, and small entries were far rougher."}, "notes": ["The response has local fields but no excitons, and keeps r²SCAN's own gap, which is about 2.7 eV on its k-mesh, though a mesh can miss the band edges.", "d is half of χ⁽²⁾, in Voigt's notation with x, y and z along a, b and c. Symmetry, and Kleinman's at low frequency, gives the entries that aren't listed, and all change sign in the inverted crystal.", "A powder's d is Kurtz and Perry's root mean square over orientations, which ignores phase matching. The largest d is a size, without its sign.", "Miller's ratio is the powder's d over the cube of the mean linear susceptibility.", "A direction in square brackets is a lattice vector's.", "The tests that give the known error had no compound of Pb.", "The values leave out spin–orbit coupling.", "The remaining notes are on the crystal's structure and ground state.", "The gap in r²SCAN is typically 20 to 30% too narrow, by our tests."], "structure": {"cell": {"a": 5.143, "c": 10.653}, "sites": [["Pb", "2a", 0, 0, 0], ["Zr", "2b", 0, 0, 0.5], ["Zr", "4d", 0, 0.5, 0.25], ["O", "8i", 0.2284, 0.2284, 0.3429], ["O", "8i", 0.2474, 0.2474, 0.0982]], "relaxed_in": "r²SCAN", "starting_structure": "a guess, made by putting other elements into another crystal's structure, and relaxing or resizing it with learned potentials"}, "values": {"powder_d_pm_per_V": 1.15, "largest_d_with_pump_and_harmonic_polarised_alike_pm_per_V": 1.58, "light_polarised_for_that_d": "along [221]", "d_pm_per_V": {"d14": -1.37}, "refractive_indices_for_light_polarised": {"across c": 2.396, "along c": 2.239}, "miller_ratio_pm_per_V": 0.013}, "ground_state": {"method": "r²SCAN", "program": "dft", "energy_above_hull_meV_per_atom": 45, "magnetic_order": "none"}, "run_times": {"this_property": ["r²SCAN DFPT Raman tensors and χ⁽²⁾ with their ground state (12 atoms, 5×5×5 k-mesh, further k-points of its own for the field's response): 81 s on 16 vCPUs (AMD EPYC)."]}}